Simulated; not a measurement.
{"step": "NbI5* + SiCl3* → NbI4* + SiCl3I*", "face": "NbSi₂(10-12)", "about": "Part of a network of reactions for the thermal atomic layer deposition of NbSi2 on itself. The slab was cut from the crystal at rev-vdW-DF2's lattice (a = 4.810, c = 6.607 Å), and is 7.6 Å thick, with its lowest 52% of atoms held and Si outermost. In rev-vdW-DF2 it had the lowest surface energy, by only 1 to 3%, of 24 endings of 6 low-index faces that aren't polar, each in its smallest cell, at chemical potentials midway between those of the film's equilibria with its two neighbouring solids. In rev-vdW-DF2's tests of this slab with Cl, CO and an adatom, a finer k-mesh than the energies' moved an energy of adsorption by up to 0.006 eV (0.5%), a wider cell (where the site was the same) by 0.01 eV (1.0%), and more held layers by 0.03 eV (2.5%), where the percentages are of those energies' mean size.", "method": "Plane-wave PAW DFT in our DFT code. rev-vdW-DF2 made the structures and vibrations, from starts that learned potentials proposed, and r²SCAN+rVV10, optB88-vdW and RPBE are single points on those structures. optB88-vdW is close kin to rev-vdW-DF2, so their agreement shows little, and RPBE has no dispersion, so it binds large fragments too weakly. A star marks what is adsorbed. Each fragment is alone in its cell on a clean face, where a film that grows is crowded and rough. Energies are electronic, with no zero-point energy unless they say so. The slab is Nb36Si80, with its lowest 60 atoms held, in a cell of 2.05 nm² by 25 Å, with a dipole correction. Its k-mesh is 2×2 shifted for structures and 2×2 shifted for energies, which are extrapolated from a Gaussian smearing of 0.2 eV. Each energy had a search for lower electronic states. rev-vdW-DF2's also tested for a magnet, and the other methods have spin only where it found one. Wavenumbers are with the slab held still, so by the reduced mass the stretch of a bond to one of its atoms is too low, by up to about half where that atom is much the lighter. Reactants and products are each at their lowest found, and apart, from runs that aren't among those timed here. For a metal complex that any cycle doses, a whole silane, H2, O2, O3 and N2O, that is only among the forms in which it lands from the gas. Atoms count as bonded within 1.22 times the sum of their covalent radii plus 0.1 Å, and hollows of different stacking aren't told apart.", "search": "The learned potential PET-MAD began 18 scans and 40 guesses with the bonds half made, and refined the lowest, which it also tried at 24 other places. Another learned potential climbed from 32 copies of the lowest tops. DFT tried 2 of the lowest paths, and a lower one may exist. Moves between sites and conformers are taken to be faster than the step. One calculator jumped between all these structures, which is the likely cause of any warning on its trajectory's energy.", "known_errors": ["Against 15 barriers of small molecules on Ru, Rh, Ir and NiAl, derived from measurements (three are those of functionals that match molecular beams, one of them RPBE), the mean absolute error was 0.41 eV (46% of the mean size) in rev-vdW-DF2, 0.50 (55%) in r²SCAN+rVV10, 0.35 (39%) in optB88-vdW and 0.16 (18%) in RPBE. On average rev-vdW-DF2 put the 7 from the gas 0.56 eV (77%) too low, the 5 splittings on the surface 0.29 eV (31%) too low and the 3 recombinations 0.28 eV (22%) too high. In rev-vdW-DF2, 29 differences between them of over 0.2 eV (0.87 on average) were 58% off, and 86% had the right sign. So rev-vdW-DF2 missed our pass mark (0.2 eV and 25%, with differences under 50% off and 85% right in sign). RPBE met it. Trends between faces are barely tested. No measured case had a halogen, a precursor or a large ligand, or was on Mo or a silicide.", "In all 26 whole reactions that were checked against tabulated enthalpies (of metal halides, carbonyls and RuO₄), all four methods put the way from the gaseous precursor to the film too far uphill, by a mean 1.6 to 1.9 eV a molecule (47% to 57% of the mean size). Their spread doesn't show this error, and how it's shared among the steps is unknown.", "A random 162 steps were searched again on PET-MAD alone, about three times as hard and from another seed. In rev-vdW-DF2 its top was over 0.1 eV lower (about 14% of a typical barrier) in 24, and that much higher in 11. Only 10 of the lower ones were converged saddles that lead to the products, and those were at most 0.5 eV lower.", "As a test of the program alone, VASP made r²SCAN+rVV10 single points on the same structures for 1099 steps of smaller fragments without spin. Its barriers differed from our DFT code's by a mean 0.004 eV (0.6% of their mean size), and by at most 0.03."], "outcome": "The top is a saddle that was converged on DFT's forces, with a negative curvature along its mode. DFT relaxations from its two sides gave the structures before and after it. Those could stop at 0.05 eV/Å, so either may be a shelf and no true minimum.", "top_above_the_reactants_eV": {"rev-vdW-DF2": 0.45, "r²SCAN+rVV10": 0.42, "optB88-vdW": 0.55, "RPBE": 0.74, "range": "0.32 eV, 59% of their mean size (0.13 eV without RPBE)"}, "reaction_energy_eV": {"rev-vdW-DF2": -0.01, "r²SCAN+rVV10": -0.47, "optB88-vdW": -0.03, "RPBE": -0.29, "range": "0.46 eV, 230% of their mean size (0.46 eV without RPBE)", "signs": "too near zero to tell"}, "rates": {"about": "By transition-state theory, at kT/h over the highest in free energy of the top and the two sides, with no tunnelling, diffusion or count of equivalent paths. Where two fragments meet, a constant is per site, and is to be multiplied by both coverages. The adsorbate's atoms vibrate harmonically on a rigid slab, with imaginary modes and those under 50 cm⁻¹ raised to that, which understates the entropy of what is loosely bound.", "°C": [200, 300, 400], "forward": {"rev-vdW-DF2_zero_point_change_to_the_top_eV": -0.01, "rev-vdW-DF2_prefactor_over_the_top_at_300_°C_per_s": "2.1e+12", "log10_rate_constant_per_s": {"rev-vdW-DF2": [7.6, 8.5, 9.0], "r²SCAN+rVV10": [8.0, 8.7, 9.3], "optB88-vdW": [6.5, 7.6, 8.3], "RPBE": [4.5, 5.9, 6.9], "range": [3.5, 2.8, 2.4], "range_without_RPBE": [1.5, 1.1, 1.0]}}, "backward": {"rev-vdW-DF2_zero_point_change_to_the_top_eV": -0.03, "rev-vdW-DF2_prefactor_over_the_top_at_300_°C_per_s": "1.1e+12", "log10_rate_constant_per_s": {"rev-vdW-DF2": [7.5, 8.3, 8.9], "r²SCAN+rVV10": [2.8, 4.5, 5.6], "optB88-vdW": [6.1, 7.2, 7.9], "RPBE": [1.3, 3.2, 4.6], "range": [6.2, 5.1, 4.3], "range_without_RPBE": [4.7, 3.8, 3.3]}}}, "in_rev-vdW-DF2": {"apart": {"NbI5*": "Nb to 2 Nb and 4 Si; I to 1 Nb and 1 Si; I to 1 Nb; I to 1 Si (×2)", "SiCl3*": "Si to 1 Nb; Cl to 1 Nb", "NbI4*": "Nb to 2 Nb and 4 Si; I to 1 Nb and 1 Si (×2); I to 1 Si; I to 1 Nb", "SiCl3I*": "I to 1 Nb"}, "along_the_path": {"before": {"eV_against_the_top_on_the_structures_mesh": -0.05, "parting_Nb1–I4_Å": 3.03, "forming_I4–Si8_Å": 3.42, "bonded": "Nb to 1 Nb and 4 Si; I to 1 Nb and 1 Si; I to 1 Si; I to 1 Nb and 2 Si; I to 1 Nb; Si to 1 Nb and 1 Si; Cl to 1 Nb"}, "top": {"eV_against_the_top_on_the_structures_mesh": 0.0, "parting_Nb1–I4_Å": 3.35, "forming_I4–Si8_Å": 3.26, "bonded": "Nb to 1 Nb and 4 Si; I to 1 Nb and 1 Si; I to 1 Si; I to 2 Nb and 2 Si; I to 1 Nb; Si to 1 Nb and 1 Si; Cl to 1 Nb"}, "after": {"eV_against_the_top_on_the_structures_mesh": -1.32, "parting_Nb1–I4_Å": 4.28, "forming_I4–Si8_Å": 3.09, "bonded": "Nb to 2 Nb and 5 Si; I to 1 Nb and 1 Si (×2); I to 1 Si (×2); I to 2 Nb and 2 Si; Si to 2 Nb and 1 Si; Cl to 1 Nb"}}, "at_the_top": {"bonds_to_the_slab_Å": {"Nb1–Si(s)": [2.67, 2.67, 2.96, 3.11], "Nb1–Nb(s)": [3.35], "I2–Si(s)": [2.63], "I2–Nb(s)": [3.01], "I3–Si(s)": [2.6], "I4–Si(s)": [2.77, 3.13], "I4–Nb(s)": [2.94, 3.42], "I6–Nb(s)": [2.85], "Si8–Nb(s)": [2.7], "Si8–Si(s)": [2.92], "Cl9–Nb(s)": [2.7]}, "own_bonds_Å": {"Nb1–I2": 2.99, "Nb1–I3": 3.05, "Nb1–I4": 3.35, "Nb1–I5": 2.83, "Nb1–I6": 3.02, "Cl7–Si8": 2.14, "Si8–Cl9": 2.22, "Si8–Cl10": 2.11}, "bader_charge_e": -1.26, "bader_charges_e": {"Nb1": 1.13, "I2": -0.37, "I3": -0.37, "I4": -0.27, "I5": -0.44, "I6": -0.34, "Cl7": -0.72, "Si8": 1.54, "Cl9": -0.7, "Cl10": -0.73}, "work_function_eV": {"clean": 4.98, "with_it": 5.09}, "d_band_centre_of_the_bonded_atoms_when_clean_eV": 0.62, "largest_move_of_a_slab_atom_Å": 0.69, "wavenumbers_cm-1": "52i 26 36 43 45 48 53 59 63 69 74 80 83 89 101 107 109 115 120 124 143 146 156 166 182 185 237 350 422 458", "structure_Å": "Nb1 0.00 0.00 1.33; I2 -0.54 2.86 2.04; I3 2.68 0.90 2.47; I4 1.96 -2.70 1.10; I5 0.10 -0.97 3.99; I6 -2.88 -0.48 2.09; Cl7 2.17 -5.96 2.65; Si8 3.89 -5.29 1.57; Cl9 5.13 -7.08 2.01; Cl10 4.79 -4.00 2.99; Si(s) -0.22 0.67 -1.55; Nb(s) -2.62 -0.29 -0.74; Si(s) 1.72 -0.56 -0.64; Si(s) -0.91 -2.11 -0.02; Si(s) -1.80 2.08 -0.13; Nb(s) 0.63 3.17 -0.72; Si(s) 2.74 1.87 0.06; Nb(s) 0.86 -3.41 -1.53; Nb(s) 3.87 -4.57 -1.03; Si(s) 6.30 -4.99 -0.05; Nb(s) 5.28 -7.46 -0.66"}}, "notes": ["SiCl3I* is taken as it lands from the gas, with no full bond from its Si to the slab. A form with one may be much lower, and may be the one in which it lands on another face.", "Whatever has over nine atoms other than H is in a wider cell than the rest. Each energy is taken against its own cell's clean slab.", "Past the top further bonds part, to give NbI3* + SiCl3I* + I*, so the path doesn't end at the equation's products, and any backward rate follows only from detailed balance."], "doubts": ["Some of these results are doubtful; see the notes after them."], "notes_on_the_results": {"doubts": ["NbI4* moves an atom of the slab by 0.95 Å, so it doesn't simply lie on the face as that was cut."]}, "run_times": ["a search for a fragment's poses with the learned potential PET-MAD (122 atoms): 2,178 s on 16 vCPUs (Intel Xeon).", "a search for a step's saddles with the learned potential PET-MAD (126 atoms): 1,035 s on 16 vCPUs (AMD EPYC).", "rev-vdW-DF2 search for a saddle and its ends in our DFT code, with the learned potential PET-MAD choosing the steps, 2 runs (126 atoms): 1,053 to 1,206 s each on 16 vCPUs (AMD EPYC, Intel Xeon).", "rev-vdW-DF2 relaxation of a slab in our DFT code (116 atoms): 73 s on 16 vCPUs (AMD EPYC).", "rev-vdW-DF2 single point on a slab in our DFT code, with a search for lower electronic states, 3 runs (116 to 126 atoms): 48 to 345 s each on 16 vCPUs (AMD EPYC).", "r²SCAN+rVV10 single point on a slab in our DFT code, with a search for lower electronic states, 2 runs (116 to 126 atoms): 149 to 156 s each on 16 vCPUs (AMD EPYC).", "optB88-vdW single point on a slab in our DFT code, with a search for lower electronic states, 2 runs (116 to 126 atoms): 54 to 125 s each on 16 vCPUs (AMD EPYC, Intel Xeon).", "RPBE single point on a slab in our DFT code, with a search for lower electronic states, 2 runs (116 to 126 atoms): 39 to 42 s each on 16 vCPUs (AMD EPYC).", "searches for saddles and their ends with a learned potential, and not DFT (126 atoms): 30 s on one shared H100.", "rev-vdW-DF2 force constants of an adsorbate by finite differences in our DFT code, 2 runs (126 atoms): 656 to 970 s each on 16 vCPUs (AMD EPYC, Intel Xeon)."]}